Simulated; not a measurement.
{"formula": "WO3", "space_group": "P-42_1m", "property": "Bader charges", "method": {"name": "r²SCAN, with Bader's analysis of the density", "program": "our DFT code", "known_error": "In our tests on over 100 crystals, our DFT code's and VASP's mean charges of an element differed by 0.01 e in the median, and by about 0.3 e at most, in perchlorates, where our DFT code's match a calculation with all the electrons."}, "notes": ["Sites are numbered by element in the order of the structure's list, and are given only where an element's atoms differ by 0.05 e or more.", "A Bader charge is not an oxidation state: in a salt it's usually smaller, and in an alloy it also counts how the atoms share the space.", "Our own script averages the atoms' charges, and gives any maximum of the density on a bond between two like atoms of a non-metal or metalloid to those atoms.", "The values leave out spin–orbit coupling.", "The remaining notes are on the crystal's structure and ground state.", "A crystal with this formula and space group has been made, but this one began from another, predicted structure, and needn't have the same arrangement of atoms.", "The gap in r²SCAN is typically 20 to 30% too narrow, by our tests.", "With spin–orbit coupling a gap in r²SCAN is usually too narrow, so it needn't be nearer the real one than the gap without."], "caution": "The crystal's structure or ground state is in some doubt; see the notes after the results.", "values": {"mean_charges_e": {"W": 3.19, "O": -1.06}, "charges_of_unlike_sites_e": {"O1": -1.01, "O2": -1.09, "O3": -1.09, "O4": -1.1, "O5": -1.0}, "mean_basin_volumes_Å3": {"W": 9.0, "O": 14.9}}, "structure": {"cell": {"a": 12.007, "c": 3.97}, "sites": [["W", "2c", 0, 0.5, 0.0831], ["W", "8f", 0.0767, 0.207, 0.9293], ["O", "2c", 0, 0.5, 0.5208], ["O", "4e", 0.2879, 0.7879, 0.0163], ["O", "8f", 0.0031, 0.3446, 0.0073], ["O", "8f", 0.0689, 0.8579, 0.9958], ["O", "8f", 0.0761, 0.2069, 0.491]], "relaxed_in": "r²SCAN", "starting_structure": "a calculated one from the Alexandria database"}, "ground_state": {"method": "r²SCAN", "program": "our DFT code", "energy_above_hull_meV_per_atom": 10, "magnetic_order": "none"}, "notes_on_the_results": {"notes": ["The basins leave out 6% of the cell, where the density is under 0.001 electrons per bohr³.", "The remaining notes are on the crystal's structure and ground state.", "The crystal lies 10 meV per atom above another structure of this formula, a measured one (COD 2106293) in space group P-1.", "The ground state's band edges weren't searched for again with spin–orbit coupling, so its gap with that may be too wide."]}, "run_times": {"this_property": ["Our DFT code, r²SCAN single point with Bader charges (40 atoms, 90 k-points): 40 s on 16 vCPUs (AMD EPYC)."]}}